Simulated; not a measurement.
{"formula": "RhTe6Br3", "space_group": "R-3c", "property": "orbital make-up of the electronic states", "method": {"name": "r²SCAN+rVV10, with Löwdin's projections of the states", "program": "our DFT code", "known_error": "In our tests on 61 crystals, our DFT code and VASP agreed within 0.05 eV on a centre and 1 point on a share nine times in ten, but another choice of orbitals often changes a share by 10 to 60% of itself, and typically moves a centre by 0.1 eV, or by 0.3 for an early metal's d and 0.7 for a metal's p."}, "notes": ["Our DFT code projects the states on free atoms' orbitals, made orthogonal by Löwdin's method, and our own script averages over energy, so counts and shares are approximate.", "A shell's centre is the mean energy of the middle 80% of its filled states, over all its element's atoms, and its marks are the means around their 10% and 90% points. Its count includes its share of the bonds, so a formally empty shell has one too.", "Energies are from the valence-band top, and states are counted down to −12 eV, or −17 for Te 5s, Te 5p and Br 4p. A shell may have gaps between its marks, so its centre is a mean and needn't be a level. Weight in a distant band can pull a mark far out, and the centre too.", "The shares of the highest filled and the lowest empty state are means over any states that are degenerate with them. Those within 0.3 eV can differ, since a flatter band nearby can outweigh that state.", "The rest of the states lies in shells that aren't named, such as most elements' outer s, or in no orbital, as between the atoms. Most metals' empty p shells aren't projected on, so their neighbours' counts and shares take in part of that weight.", "These states are calculated without spin–orbit coupling, which would split Br 4p and Te 5p.", "The remaining notes are on the crystal's structure and ground state.", "In our tests on compounds of Rh, Ir, Pd, Pt or Au with oxygen or a halogen, the gap in r²SCAN+rVV10 was typically 30 to 50% narrower than HSE06's, which may itself be too wide.", "With spin–orbit coupling a gap in r²SCAN+rVV10 is usually too narrow, so it needn't be nearer the real one than the gap without."], "caution": "The crystal's structure or ground state is in some doubt; see the notes after the results.", "values": {"filled_shells": {"Rh 4d": {"electrons_per_atom": 8.3, "centre_eV": -2.32, "lower_mark_eV": -4.3, "upper_mark_eV": -0.9}, "Te 5s": {"electrons_per_atom": 1.9, "centre_eV": -10.98, "lower_mark_eV": -13.1, "upper_mark_eV": -6.0}, "Te 5p": {"electrons_per_atom": 3.8, "centre_eV": -2.92, "lower_mark_eV": null, "upper_mark_eV": -0.6}, "Br 4p": {"electrons_per_atom": 5.4, "centre_eV": -2.19, "lower_mark_eV": -4.4, "upper_mark_eV": -0.8}}, "shares_within_0.3_eV_of_the_valence_band_top_percent": {"Te 5p": 80, "Br 4p": 12, "Rh 4d": 3, "Te 5s": 2, "the rest": 2}, "shares_within_0.3_eV_of_the_conduction_band_bottom_percent": {"Te 5p": 68, "Br 4p": 13, "Rh 4d": 11, "Te 5s": 3, "the rest": 5}, "shares_of_the_highest_filled_state_percent": {"Te 5p": 94, "Br 4p": 3, "Te 5s": 1, "the rest": 2}, "shares_of_the_lowest_empty_state_percent": {"Te 5p": 75, "Br 4p": 14, "Te 5s": 5, "Rh 4d": 1, "the rest": 6}}, "structure": {"cell": {"a": 14.77, "c": 9.807}, "sites": [["Rh", "6a", 0, 0, 0.25], ["Te", "36f", 0.0742, 0.1718, 0.0942], ["Br", "18e", 0.7304, 0, 0.25]], "relaxed_in": "r²SCAN+rVV10", "starting_structure": "a calculated one from the Materials Project"}, "ground_state": {"method": "r²SCAN+rVV10", "program": "our DFT code", "energy_above_hull_meV_per_atom": 0, "magnetic_order": "none"}, "notes_on_the_results": {"notes": ["Part of Te 5p lies far down, among the s bands, which pull its lower mark down to −6.2 eV, so that isn't given as a value.", "The remaining notes are on the crystal's structure and ground state.", "The ground state's band edges weren't searched for again with spin–orbit coupling, so its gap with that may be too wide."]}, "run_times": {"this_property": ["Our DFT code, r²SCAN+rVV10 single point with density of states (20 atoms, 4×4×4 k-mesh, 7×7×7 k-mesh for the density of states): 65 s on 16 vCPUs (AMD EPYC)."]}}